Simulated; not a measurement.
{"material": "amorphous SiO₂/largely crystalline HfO₂ with an oxide layer of 75% P and 25% Pr", "family": "dipole layers between amorphous silica and largely crystalline hafnia", "design": {"dopant": "P", "codopant": "Pr", "share": 25}, "added_cations_1e14_per_cm2": {"P": 5.44, "Pr": 1.81}, "method": "Learned potentials made this structure. NEP89 quenched the two films, and PET-MAD relaxed them, and then, with every mass set to 25 u, melted the middle of the stack at 5000 K, held it at 3200 K for 4.5 ps, cooled it to 1400 K in 9 ps and then to 100 K, and relaxed it. r²SCAN in our DFT code at 500 eV (PAW, Γ point, dipole correction) then relaxed it for up to 12 steps, towards 0.12 eV/Å. Atoms tagged 0 stayed where the potentials put them, and those tagged 2 moved as one body. The undoped stacks' and crystalline oxides' values were calculated beforehand in our DFT code, with the same PAW files. A threshold shift is the vacuum step of a blank, which is the same stack with a layer of HfO₂, less this stack's. The learned potential is poor for open 4f shells, so it melted La in place of Pr, and only the DFT relaxation tells the two apart. There Pr is trivalent, with its 4f electrons held in the core, so their levels are left out of the gap. In trials with P alone, no chain of bonds joined the silica to the hafnia in 3 of 16 cells. The shift of such a cell is that of two separate faces with the oxide between them, and not of a bonded gate stack.", "check_against_measurements": "This method missed its check: for six elements, differences between mean shifts were 0.32 V off, where 0.25 was allowed and predicting no change gives 0.44. That supports a large change's direction, and not its size. The other quantities are unchecked. No measured shift was compared for P. No measured shift was compared for Pr.", "limits": "There is no silicon channel, gate metal or fixed charge, and the layer was put at the interface by hand. The potentials have no explicit long-range electrostatics. PET-MAD's energies favour large dipoles more than r²SCAN's do, so it probably exaggerates differences between layers. The slab's free faces can set its gap. The melt's height is fixed by an assumed volume for each oxide, which the added thickness mostly repeats.", "note": "This is one small glass. Its step scatters from glass to glass by 0.6 to 1.2 V, depending on the layer, so only the mean of many is a prediction. A state's shares are as our DFT code divides it among the atoms, and another division would give other shares.", "caution": "Some of these results are doubtful; see the notes after them.", "zero_of_the_shifts": "The blank only adds HfO₂ to HfO₂, which should shift nothing, yet its vacuum step lies 0.26 ± 0.05 V from that of the stack with no layer, for an unknown cause. So the zero of these shifts is unsure by about that much, and those from the blank were mostly more negative than the measured ones.", "threshold_shift_of_all_cells_V": {"mean": -0.481, "standard_error": 0.098, "cells": 127, "mean_from_the_stack_with_no_layer": -0.208}, "r2SCAN": {"vacuum_step_hafnia_less_silica_eV": -0.255, "slab_gap_eV": 3.378, "highest_filled_state_shares": {"O": 0.93, "Si": 0.0, "Hf": 0.07, "P": 0.0, "Pr": 0.0}, "lowest_empty_state_shares": {"O": 0.64, "Si": 0.34, "Hf": 0.0, "P": 0.0, "Pr": 0.01}, "threshold_shift_V": -1.128, "largest_force_left_eV_per_angstrom": 0.05, "dopants": {"P": {"effective_coordination_number": 3.87, "oxygen_bond_angstrom": 1.535, "share_of_its_oxygens_on_Si": 0.05, "share_of_its_oxygens_on_Hf": 0.52}, "Pr": {"effective_coordination_number": 4.29, "oxygen_bond_angstrom": 2.328, "share_of_its_oxygens_on_Si": 0.25, "share_of_its_oxygens_on_Hf": 0.0}}, "Si_O_Si_bridges": 46, "oxygens_on_one_Si": 3, "O_O_bonds": 0}, "structure_from_the_learned_potentials": {"cell_angstrom": [10.5, 10.5, 30.0], "elements": "O O O O O O O O Si O Si O O O Si O Si O O Si O Si O O Si Si Si O O O Si O O O Si O Si O O O Si O O O O O O O O Si Si Si Si O Si O O O O Si O O Si O Si O Si O O O Si Si Hf O O Hf Hf O O O O Hf O O O O O Hf O Hf O O O O Hf O O Hf O Hf O Hf O O O O O O Hf O O O O Hf Hf Hf O Hf O O Hf O O O Hf O Hf O O O Hf Hf O O Hf O Hf O O O Hf O Hf O P O O O O P P O Pr O O Pr O P P O P O O O O O O O O O", "tags": "00101010110110110010100000011110010101010110100010100010111100111010101121212222121221211112112121121212221122221211212211212212212211211112121111111111111111111111111111", "positions_angstrom": [[5.346, 7.885, 5.492], [6.791, 5.822, 5.893], [6.436, 0.459, 10.561], [0.037, 2.566, 6.708], [9.575, 4.593, 17.379], [3.437, 4.273, 8.127], [8.74, 5.201, 12.228], [1.665, 0.792, 5.74], [3.758, 9.08, 11.211], [5.37, 6.502, 11.007], [1.586, 2.216, 6.502], [7.173, 4.824, 9.813], [0.394, 9.176, 11.055], [2.336, 8.826, 7.239], [7.347, 10.191, 9.39], [1.677, 3.398, 9.876], [7.77, 0.373, 6.341], [4.191, 5.452, 5.869], [8.344, 2.612, 13.154], [1.474, 7.513, 7.715], [6.408, 4.266, 12.288], [8.383, 5.905, 6.162], [7.542, 0.557, 7.936], [5.347, 9.317, 7.689], [9.937, 8.491, 5.952], [5.214, 8.133, 8.803], [2.143, 9.734, 5.877], [0.361, 3.86, 12.026], [5.041, 9.351, 12.187], [4.013, 8.44, 9.772], [9.966, 0.002, 11.186], [5.153, 6.782, 7.888], [8.458, 3.424, 8.028], [8.836, 1.032, 15.27], [2.932, 2.97, 8.942], [4.876, 1.471, 12.367], [5.375, 6.476, 6.291], [7.019, 0.341, 13.297], [8.534, 5.994, 7.787], [3.139, 0.061, 10.939], [9.028, 3.075, 6.53], [2.986, 5.176, 13.531], [9.798, 4.967, 9.859], [8.937, 9.77, 6.042], [0.478, 6.546, 11.609], [9.098, 7.178, 5.416], [3.725, 9.862, 5.436], [1.899, 6.135, 6.935], [8.819, 10.24, 10.079], [8.52, 4.809, 8.898], [5.96, 0.238, 12.11], [2.922, 4.879, 6.696], [5.168, 9.394, 6.06], [10.449, 7.977, 7.407], [8.464, 1.042, 13.736], [0.84, 8.941, 5.173], [6.726, 8.645, 9.432], [0.287, 1.375, 10.823], [9.487, 0.252, 12.712], [1.113, 2.697, 11.216], [6.382, 10.398, 5.627], [2.355, 1.893, 7.889], [1.215, 7.802, 10.897], [4.036, 2.356, 9.961], [6.309, 5.307, 11.056], [8.192, 1.866, 5.833], [3.65, 1.541, 11.316], [2.261, 3.598, 5.904], [1.541, 7.391, 9.355], [8.988, 4.465, 5.678], [10.145, 5.185, 11.426], [7.856, 4.128, 13.086], [3.942, 2.401, 24.402], [6.241, 5.911, 19.376], [2.654, 4.154, 24.772], [5.429, 7.813, 19.603], [1.277, 4.153, 23.302], [0.155, 9.403, 23.005], [7.935, 5.896, 22.811], [7.929, 9.398, 22.81], [4.527, 2.028, 19.791], [3.939, 9.401, 24.402], [7.218, 5.384, 16.837], [5.408, 5.902, 23.004], [5.093, 7.651, 24.823], [6.78, 4.199, 21.228], [2.681, 9.401, 22.819], [5.496, 3.945, 19.601], [3.36, 6.203, 18.699], [0.222, 3.866, 19.017], [6.879, 9.196, 19.31], [7.899, 7.65, 24.763], [9.35, 0.676, 21.077], [3.868, 4.322, 20.757], [1.276, 7.654, 23.304], [9.194, 4.281, 20.361], [2.648, 0.651, 24.773], [2.832, 9.331, 20.781], [1.408, 7.805, 21.082], [3.945, 5.901, 24.4], [9.602, 9.524, 18.919], [6.528, 4.153, 23.297], [1.941, 0.628, 21.147], [10.34, 7.654, 24.827], [5.095, 4.152, 24.824], [2.651, 7.654, 24.775], [3.273, 5.549, 16.19], [0.746, 5.884, 19.588], [9.188, 9.401, 24.394], [2.685, 5.905, 22.818], [0.157, 2.404, 23.006], [5.404, 9.403, 23.007], [3.895, 7.468, 20.857], [9.19, 2.402, 24.395], [5.994, 0.624, 19.212], [9.21, 0.398, 17.285], [5.091, 0.652, 24.826], [2.812, 2.419, 20.699], [7.898, 0.654, 24.759], [10.338, 0.652, 24.823], [0.15, 7.791, 19.294], [6.849, 0.687, 21.044], [7.901, 4.155, 24.772], [6.709, 7.604, 21.239], [6.521, 0.653, 23.294], [7.931, 2.41, 22.811], [8.353, 9.506, 20.695], [0.16, 5.904, 23.01], [10.342, 4.151, 24.825], [1.397, 3.901, 20.962], [1.274, 0.653, 23.301], [9.189, 5.9, 24.397], [1.834, 4.428, 17.822], [9.627, 9.138, 16.136], [6.524, 7.653, 23.293], [4.566, 9.843, 20.101], [2.516, 5.898, 20.629], [9.239, 7.623, 20.782], [9.612, 2.162, 18.816], [2.683, 2.399, 22.82], [7.926, 5.953, 20.647], [5.405, 2.403, 23.006], [8.381, 2.341, 20.604], [0.544, 7.408, 17.314], [8.7, 5.804, 17.228], [1.918, 2.147, 18.793], [0.644, 7.521, 14.796], [4.507, 8.615, 17.833], [0.826, 0.693, 17.095], [2.097, 1.406, 17.431], [3.127, 9.198, 17.571], [3.287, 0.315, 17.694], [3.611, 3.464, 14.547], [4.359, 4.111, 17.882], [2.147, 8.917, 18.784], [3.081, 7.117, 14.461], [5.72, 3.882, 15.432], [6.49, 5.18, 15.402], [3.189, 5.081, 17.638], [2.614, 2.249, 16.3], [10.332, 7.808, 16.026], [8.679, 6.594, 18.536], [6.907, 2.561, 19.209], [7.328, 0.557, 17.689], [2.437, 2.288, 12.117], [9.091, 6.71, 16.017], [2.639, 8.861, 16.208], [5.75, 6.398, 14.98], [2.591, 8.102, 11.818], [7.762, 4.863, 14.519]]}, "structure_after_r2SCAN": {"cell_angstrom": [10.5, 10.5, 30.0], "elements": "O O O O O O O O Si O Si O O O Si O Si O O Si O Si O O Si Si Si O O O Si O O O Si O Si O O O Si O O O O O O O O Si Si Si Si O Si O O O O Si O O Si O Si O Si O O O Si Si Hf O O Hf Hf O O O O Hf O O O O O Hf O Hf O O O O Hf O O Hf O Hf O Hf O O O O O O Hf O O O O Hf Hf Hf O Hf O O Hf O O O Hf O Hf O O O Hf Hf O O Hf O Hf O O O Hf O Hf O P O O O O P P O Pr O O Pr O P P O P O O O O O O O O O", "tags": "00101010110110110010100000011110010101010110100010100010111100111010101121212222121221211112112121121212221122221211212211212212212211211112121111111111111111111111111111", "positions_angstrom": [[5.346, 7.885, 5.492], [6.791, 5.822, 5.893], [6.337, 0.45, 10.464], [0.037, 2.566, 6.708], [9.008, 4.38, 17.004], [3.437, 4.273, 8.127], [8.61, 5.149, 12.181], [1.665, 0.792, 5.74], [3.662, 9.055, 11.119], [5.254, 6.595, 10.609], [1.586, 2.216, 6.502], [7.118, 4.852, 9.685], [0.321, 9.142, 11.035], [2.336, 8.826, 7.239], [7.309, 10.184, 9.365], [1.664, 3.408, 9.857], [7.77, 0.373, 6.341], [4.191, 5.452, 5.869], [8.047, 2.556, 12.908], [1.474, 7.513, 7.715], [6.178, 4.317, 12.01], [8.383, 5.905, 6.162], [7.542, 0.557, 7.936], [5.347, 9.317, 7.689], [9.937, 8.491, 5.952], [5.214, 8.133, 8.803], [2.143, 9.734, 5.877], [0.212, 3.759, 11.979], [4.967, 9.278, 12.054], [3.925, 8.54, 9.637], [9.933, 0.001, 11.139], [5.153, 6.782, 7.888], [8.458, 3.424, 8.028], [8.573, 1.093, 15.124], [2.932, 2.97, 8.942], [4.801, 1.388, 12.328], [5.375, 6.476, 6.291], [6.973, 0.17, 13.138], [8.534, 5.994, 7.787], [3.01, 0.032, 10.924], [9.028, 3.075, 6.53], [2.528, 4.992, 13.166], [9.77, 4.961, 9.865], [8.937, 9.77, 6.042], [0.379, 6.518, 11.603], [9.098, 7.178, 5.416], [3.725, 9.862, 5.436], [1.899, 6.135, 6.935], [8.766, 10.235, 10.065], [8.52, 4.809, 8.898], [5.87, 0.162, 12.006], [2.922, 4.879, 6.696], [5.168, 9.394, 6.06], [10.449, 7.977, 7.407], [8.306, 1.035, 13.58], [0.84, 8.941, 5.173], [6.728, 8.628, 9.413], [0.275, 1.336, 10.695], [9.465, 0.329, 12.646], [1.048, 2.672, 11.155], [6.382, 10.398, 5.627], [2.355, 1.893, 7.889], [1.116, 7.758, 10.863], [4.005, 2.327, 9.964], [6.121, 5.356, 10.797], [8.192, 1.866, 5.833], [3.573, 1.493, 11.296], [2.261, 3.598, 5.904], [1.49, 7.346, 9.34], [8.988, 4.465, 5.678], [10.052, 5.139, 11.454], [7.585, 4.08, 12.869], [3.353, 2.103, 24.033], [5.677, 5.615, 19.018], [2.064, 3.856, 24.403], [4.853, 7.514, 19.249], [0.688, 3.855, 22.933], [-0.434, 9.105, 22.636], [7.346, 5.598, 22.442], [7.34, 9.1, 22.442], [3.946, 1.743, 19.428], [3.35, 9.103, 24.033], [6.644, 5.223, 16.541], [4.819, 5.604, 22.635], [4.504, 7.353, 24.454], [6.198, 3.882, 20.854], [2.092, 9.103, 22.45], [4.916, 3.651, 19.23], [2.798, 5.935, 18.352], [-0.347, 3.605, 18.65], [6.298, 8.898, 18.95], [7.31, 7.352, 24.394], [8.749, 0.418, 20.682], [3.28, 4.034, 20.372], [0.687, 7.356, 22.934], [8.61, 4.006, 19.978], [2.059, 0.353, 24.404], [2.265, 9.043, 20.422], [0.829, 7.522, 20.718], [3.356, 5.603, 24.031], [9.032, 9.241, 18.605], [5.939, 3.854, 22.928], [1.369, 0.334, 20.776], [9.75, 7.356, 24.458], [4.506, 3.854, 24.455], [2.062, 7.356, 24.406], [2.708, 5.336, 15.857], [0.183, 5.604, 19.217], [8.598, 9.103, 24.025], [2.096, 5.607, 22.449], [-0.432, 2.105, 22.637], [4.814, 9.105, 22.638], [3.314, 7.178, 20.503], [8.6, 2.104, 24.026], [5.402, 0.323, 18.827], [8.686, 0.215, 17.045], [4.502, 0.354, 24.457], [2.232, 2.126, 20.336], [7.309, 0.356, 24.39], [9.749, 0.354, 24.454], [-0.437, 7.514, 18.958], [6.257, 0.405, 20.664], [7.312, 3.856, 24.403], [6.12, 7.308, 20.874], [5.932, 0.355, 22.925], [7.342, 2.112, 22.442], [7.761, 9.225, 20.335], [-0.429, 5.606, 22.642], [9.753, 3.852, 24.456], [0.807, 3.603, 20.577], [0.685, 0.355, 22.932], [8.6, 5.602, 24.028], [1.254, 4.179, 17.436], [9.07, 8.966, 15.747], [5.934, 7.355, 22.924], [3.999, 9.544, 19.758], [1.941, 5.615, 20.276], [8.657, 7.334, 20.453], [9.038, 1.892, 18.424], [2.094, 2.101, 22.451], [7.355, 5.674, 20.293], [4.816, 2.105, 22.637], [7.761, 2.073, 20.25], [-0.028, 7.227, 16.962], [8.145, 5.604, 16.89], [1.365, 1.899, 18.421], [0.079, 7.303, 14.454], [3.973, 8.35, 17.471], [0.328, 0.293, 16.837], [1.551, 1.104, 17.09], [2.597, 8.949, 17.228], [2.786, 0.065, 17.369], [3.104, 3.343, 14.415], [3.771, 3.833, 17.482], [1.619, 8.645, 18.422], [2.486, 6.915, 14.164], [5.275, 3.66, 15.086], [5.973, 4.994, 15.091], [2.612, 4.827, 17.293], [1.996, 1.934, 15.924], [9.76, 7.631, 15.677], [8.134, 6.362, 18.215], [6.316, 2.274, 18.825], [6.775, 0.265, 17.335], [2.349, 2.235, 12.083], [8.511, 6.541, 15.698], [2.114, 8.647, 15.856], [5.193, 6.173, 14.643], [2.521, 8.044, 11.735], [7.311, 4.744, 14.296]]}, "notes_on_the_results": {"known_limit": "Where our DFT code holds a lanthanide's 4f shell in the core, it uses pslibrary's PAW files with an added f projector. That projector was set by agreement with VASP, so a repeat in VASP isn't wholly independent. "}, "run_times": ["melt and quench of 2 cells with the learned potential PET-MAD, 64 runs (170 atoms): 2,153 to 7,219 s each on 4 vCPUs (AMD EPYC, Intel Xeon).", "r²SCAN relaxation in our DFT code, 128 runs (170 atoms): 154 to 1,458 s each on 16 vCPUs (AMD EPYC, Intel Xeon).", "HSE06 single point in our DFT code, 4 runs (170 atoms): 589 to 889 s each on 16 vCPUs (AMD EPYC, Intel Xeon)."]}